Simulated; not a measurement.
{"formula": "LaSiAs3", "space_group": "Pbca", "property": "relaxed structure and formation energy", "method": {"name": "r²SCAN", "program": "dft", "known_error": "On compounds other than oxides and halides in our tests, it missed measured formation enthalpies by 0.06 eV per atom and volumes by 1.6% on average. Its competing phases and elements may have used any of our builds. Put on one zero, their energies agreed within 0.13 meV per atom in nine of ten, but about one magnetic run in fifty ended in another state."}, "notes": ["A learned potential took the relaxation's first steps, and DFT finished it. No distortion of lower symmetry was looked for, except any that an order of spins or orbitals brings, so the crystal may be unstable against one.", "The hull is built from a list of measured and predicted phases of these elements, in the same method. Most of those were relaxed by a learned potential and then loosely by DFT, which in a few left the potential's cell as it was.", "The states at the Fermi level are averaged over about 0.1 eV.", "A label such as As1 counts that element's sites, in the structure's order.", "A real form can lie above another if it is made at high pressure or temperature. DFT can also misrank two forms, as r²SCAN puts rutile above anatase, and hcp Co above bcc."], "structure": {"cell": {"a": 5.942, "b": 26.599, "c": 6.026}, "sites": [["La", "8c", 0.0014, 0.091, -0.0003], ["Si", "8c", 0.0837, 0.7073, 0.9141], ["As", "8c", 0.0034, 0.1255, 0.4953], ["As", "8c", 0.0216, 0.2119, 0.9593], ["As", "8c", 0.2497, 0.0002, 0.2505]], "relaxed_in": "r²SCAN", "before_relaxation": {"source": "a measured one from the Crystallography Open Database", "space_group": "Pbca", "cell": {"a": 5.986, "b": 26.235, "c": 6.084}, "sites": [["La", "8c", 0.0021, 0.0919, 0.0003], ["Si", "8c", 0.0808, 0.7069, 0.9117], ["As", "8c", 0.005, 0.1239, 0.4961], ["As", "8c", 0.0262, 0.2119, 0.9567], ["As", "8c", 0.245, 0.0004, 0.2531]]}}, "values": {"formation_energy_eV_per_atom": -0.756, "energy_above_hull_meV_per_atom": 48, "cohesive_energy_eV_per_atom": 4.2, "band_gap_eV": 0.0, "states_at_fermi_level_per_eV_per_atom": 0.25, "unenhanced_sommerfeld_coefficient_mJ_per_K2_per_mol_of_atoms": 0.6, "density_g_per_cm3": 5.46, "volume_Å3_per_atom": 23.81, "magnetic_order": "none", "dimensions_of_bonding": 3, "is_polar": false, "nearest_neighbours_Å": {"Si–As": 2.3, "As–As": 2.97, "La–As": 3.1}, "neighbours": {"La": "9 As at 3.10 to 3.23 Å", "Si": "4 As (1 at 2.30, 1 at 2.34 and 2 at 2.36 Å) [SiAs₄, with angles of 100 to 136°]", "As1": "1 Si at 2.30 Å and 4 La (1 at 3.10, 2 at 3.12 and 1 at 3.17 Å)", "As2": "3 Si (1 at 2.34 and 2 at 2.36 Å) and 1 La at 3.23 Å", "As3": "4 As (2 at 2.97 and 2 at 3.01 Å) and 4 La (2 at 3.21 and 2 at 3.22 Å)"}, "shortest_distances_of_other_pairs_Å": {"Si–Si": 3.57, "La–Si": 3.99}, "lowest_mixture_of_other_formulas": [{"formula": "SiAs2", "space_group": "Pbam", "share_of_atoms": 0.6, "formation_energy_eV_per_atom": -0.113, "structure_is_from": "the Materials Project"}, {"formula": "LaAs", "space_group": "Fm-3m", "share_of_atoms": 0.4, "formation_energy_eV_per_atom": -1.838, "structure_is_from": "the Materials Project"}], "energy_above_that_mixture_meV_per_atom": 48}, "measured": ["Measured at an unlisted temperature: a = 5.986 Å, b = 26.235 Å and c = 6.084 Å (Nippon Kagaku Kaishi, page 697, 1984; COD 1535168). The relaxed volume is 0.3% smaller. In the measured cell, the relaxed fractional coordinates put every atom within 0.05 Å of its measured place.", "Measured: volume 23.89 Å³/atom (diffraction)."], "notes_on_the_results": {"notes": ["Through its 9 As, La shares faces with 5 La, edges with 2 Si, and corners with 8 La and 3 Si. Through its 4 As, Si shares edges with 2 La, and corners with 3 La and 6 Si (Si–As–Si 99 to 110°).", "The formation energy is relative to double hcp La, diamond Si and black As (not its usual form).", "Another structure of this formula, one from the Materials Project in space group Pna2_1, lies 42 meV per atom below the crystal. That structure has a formation energy of −0.798 eV per atom and 24.3 Å³ per atom, and is listed with 40 atoms in its primitive cell. On its own mesh of k-points, that structure's gap is 0.1 eV in r²SCAN (a full calculation, which looks between those k-points, may find it up to 1 eV narrower, or closed). The Materials Project or the COD lists a sample in that space group.", "The relaxed crystal is itself among the listed phases, one from the Materials Project, and the Materials Project or the COD lists a sample in its space group.", "No moments survive from a start with parallel spins."]}, "run_times": {"relaxation_and_ground_state": ["The learned potential PET-MAD, first guess at the structure, which DFT may not use (40 atoms): 11 s on 4 vCPUs (AMD EPYC).", "r²SCAN single point, 4 runs (40 atoms): from 16 s (40 k-points, light settings) to 34 s (98 k-points) on 16 vCPUs (AMD EPYC), summing to 96 s.", "r²SCAN relaxation (40 atoms, 50 k-points, 6 steps): 52 s on 16 vCPUs (Intel Xeon).", "r²SCAN single point with band energies (40 atoms, 50 k-points, bands at 65 k-points): 77 s on 16 vCPUs (AMD EPYC).", "Together these used 61 vCPU-minutes."]}}